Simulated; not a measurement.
{"material": "amorphous SiO₂/largely crystalline HfO₂ with an oxide layer of 75% Sc and 25% Mg", "family": "dipole layers between amorphous silica and largely crystalline hafnia", "design": {"dopant": "Mg", "codopant": "Sc", "share": 75}, "added_cations_1e14_per_cm2": {"Mg": 1.81, "Sc": 5.44}, "method": "Learned potentials made this structure. NEP89 quenched the two films, and PET-MAD relaxed them, and then, with every mass set to 25 u, melted the middle of the stack at 5000 K, held it at 3200 K for 4.5 ps, cooled it to 1400 K in 9 ps and then to 100 K, and relaxed it. r²SCAN at 500 eV (PAW, Γ point, dipole correction) then relaxed it for up to 12 steps, towards 0.12 eV/Å. Atoms tagged 0 stayed where the potentials put them, and those tagged 2 moved as one body. The undoped stacks' and crystalline oxides' values were calculated beforehand in the DFT code, with the same PAW files. A threshold shift is the vacuum step of a blank, which is the same stack with a layer of HfO₂, less this stack's.", "check_against_measurements": "This method missed its check: for six elements, differences between mean shifts were 0.32 V off, where 0.25 was allowed and predicting no change gives 0.44. That supports a large change's direction, and not its size. The other quantities are unchecked. Measured with Sc alone, in other stacks: −0.05 V for a whole film of its oxide, with fixed charge taken out (Adachi et al., ECS Transactions 11(4), 157, 2007).", "limits": "There is no silicon channel, gate metal or fixed charge, and the layer was put at the interface by hand. The potentials have no explicit long-range electrostatics. PET-MAD's energies favour large dipoles more than r²SCAN's do, so it probably exaggerates differences between layers. The slab's free faces can set its gap. The melt's height is fixed by an assumed volume for each oxide, which the added thickness mostly repeats.", "note": "This is one small glass. Its step scatters from glass to glass by 0.6 to 1.2 V, depending on the layer, so only the mean of many is a prediction. A state's shares are as the DFT code divides it among the atoms, and another division would give other shares.", "zero_of_the_shifts": "The blank only adds HfO₂ to HfO₂, which should shift nothing, yet its vacuum step lies 0.26 ± 0.05 V from that of the stack with no layer, for an unknown cause. So the zero of these shifts is unsure by about that much, and those from the blank were mostly more negative than the measured ones. This layer's mean shift is negative from the blank and positive from the stack with no layer, so the calculation doesn't show which way it moves a threshold.", "threshold_shift_of_all_cells_V": {"mean": -0.183, "standard_error": 0.07, "cells": 128, "mean_from_the_stack_with_no_layer": 0.082}, "r2SCAN": {"vacuum_step_hafnia_less_silica_eV": -3.434, "slab_gap_eV": 2.321, "highest_filled_state_shares": {"O": 0.95, "Si": 0.03, "Hf": 0.0, "Sc": 0.02, "Mg": 0.0}, "lowest_empty_state_shares": {"O": 0.39, "Si": 0.0, "Hf": 0.61, "Sc": 0.0, "Mg": 0.0}, "threshold_shift_V": 1.49, "largest_force_left_eV_per_angstrom": 0.116, "dopants": {"Mg": {"effective_coordination_number": 4.12, "oxygen_bond_angstrom": 2.08, "share_of_its_oxygens_on_Si": 0.44, "share_of_its_oxygens_on_Hf": 0.67}, "Sc": {"effective_coordination_number": 4.88, "oxygen_bond_angstrom": 2.075, "share_of_its_oxygens_on_Si": 0.55, "share_of_its_oxygens_on_Hf": 0.59}}, "Si_O_Si_bridges": 38, "oxygens_on_one_Si": 21, "O_O_bonds": 0}, "structure_from_the_learned_potentials": {"cell_angstrom": [10.5, 10.5, 29.0], "elements": "O O O O O Si Si O Si Si Si Si O O O O O O Si O O O Si O Si Si O Si Si O O O O O O Si O O O O Si O O O O Si Si Si O O O Si Si Si O O O O O O O Si O O O Si O O Si Si O O Hf Hf O Hf Hf O Hf O O O O O Hf O O O O Hf O O Hf Hf Hf Hf Hf O Hf O O Hf Hf O O O O O O O O Hf O O Hf O Hf O O O O O Hf O O Hf O O O O O Hf O O O O Hf O Hf O O O Hf O O O O Sc O Sc O Sc Sc Mg O O O Sc Sc O O Mg O", "tags": "1110001010101101001111000100110001011100111010110101001111011100011100002121211222111211111221211111222121112222222222212111111221222111211212221111111111111111111", "positions_angstrom": [[7.175, 0.62, 9.929], [1.129, 7.94, 9.828], [0.601, 5.766, 11.339], [3.056, 2.138, 5.567], [9.836, 2.84, 7.86], [6.588, 8.017, 8.817], [9.544, 1.311, 14.232], [6.633, 6.939, 7.613], [2.698, 8.196, 9.603], [5.746, 5.693, 7.125], [5.484, 5.696, 14.222], [9.728, 3.36, 6.306], [9.483, 9.977, 10.652], [7.416, 2.206, 17.451], [7.892, 8.933, 8.662], [5.346, 6.848, 15.407], [4.562, 0.267, 6.734], [6.863, 2.815, 7.8], [7.961, 7.363, 11.231], [0.238, 7.921, 12.856], [1.424, 0.109, 11.762], [6.607, 7.323, 10.29], [1.737, 2.535, 6.401], [1.404, 1.349, 7.477], [3.181, 6.99, 6.98], [0.188, 6.615, 10.018], [0.522, 5.616, 8.809], [4.098, 9.515, 7.601], [0.725, 6.426, 12.802], [7.957, 8.641, 12.181], [2.936, 9.624, 8.753], [5.341, 8.984, 8.49], [10.031, 4.957, 6.431], [9.828, 1.512, 12.572], [1.696, 6.51, 6.579], [0.741, 1.592, 11.585], [3.356, 8.081, 11.177], [3.655, 8.657, 13.676], [3.284, 7.019, 8.615], [5.412, 4.876, 8.486], [8.519, 6.083, 13.832], [0.454, 1.844, 9.997], [4.489, 4.368, 14.153], [1.871, 3.975, 7.169], [4.974, 6.496, 12.855], [6.883, 3.196, 6.205], [9.154, 0.15, 18.687], [1.677, 0.172, 18.204], [3.531, 8.483, 6.478], [7.881, 10.046, 17.86], [0.426, 2.668, 5.445], [3.582, 7.344, 12.712], [5.512, 3.273, 8.6], [0.095, 1.511, 8.432], [9.167, 7.088, 10.144], [8.192, 6.099, 12.254], [1.695, 2.695, 12.248], [8.174, 2.36, 14.503], [6.562, 4.777, 6.076], [6.349, 1.534, 12.35], [7.13, 5.175, 14.263], [8.476, 10.232, 9.457], [9.449, 0.382, 8.335], [4.343, 6.039, 6.4], [8.344, 2.953, 5.598], [5.956, 1.252, 10.806], [5.577, 2.715, 10.108], [2.34, 6.344, 13.137], [0.892, 5.282, 7.271], [4.426, 1.811, 6.358], [4.299, 2.592, 7.781], [5.72, 2.302, 5.51], [7.457, 1.848, 23.125], [0.443, 8.092, 19.401], [2.204, 0.705, 23.544], [0.435, 3.102, 19.448], [3.956, 1.855, 23.124], [2.317, 5.123, 16.189], [9.205, 5.66, 18.049], [2.201, 5.958, 23.552], [0.454, 3.108, 21.546], [9.204, 8.398, 23.494], [9.135, 4.748, 16.139], [0.094, 10.09, 18.052], [4.114, 8.408, 19.22], [5.709, 0.704, 23.548], [2.377, 2.954, 15.044], [8.452, 7.401, 14.731], [2.18, 9.634, 19.399], [7.358, 3.103, 19.339], [5.79, 9.498, 19.946], [0.452, 5.634, 21.738], [3.952, 7.108, 23.122], [7.464, 3.572, 15.964], [9.205, 9.766, 22.015], [1.857, 0.998, 14.977], [7.344, 8.271, 19.354], [5.712, 4.181, 19.968], [5.659, 0.893, 17.313], [2.236, 0.071, 16.716], [9.202, 5.956, 23.555], [0.453, 1.851, 23.125], [5.705, 9.769, 22.019], [7.592, 7.363, 17.457], [5.704, 5.96, 23.551], [0.454, 6.922, 17.76], [5.741, 1.751, 19.282], [2.183, 7.124, 19.694], [7.456, 0.383, 21.727], [5.703, 3.147, 23.499], [9.205, 3.143, 23.508], [2.203, 9.772, 22.016], [2.201, 8.399, 23.488], [0.453, 8.36, 21.535], [7.455, 7.105, 23.124], [0.453, 0.386, 21.729], [9.204, 4.515, 22.033], [7.463, 3.106, 21.546], [5.7, 8.401, 23.494], [5.76, 4.557, 16.273], [3.955, 8.36, 21.536], [1.672, 1.634, 18.872], [4.135, 3.087, 19.39], [3.729, 7.195, 17.588], [4.592, 9.674, 17.676], [3.938, 3.711, 16.124], [6.097, 9.889, 15.583], [7.459, 8.355, 21.538], [3.953, 5.633, 21.739], [0.457, 4.329, 17.866], [3.957, 0.386, 21.732], [5.704, 4.521, 22.03], [2.206, 3.146, 23.499], [7.405, 4.729, 18.093], [9.221, 4.263, 19.814], [9.148, 7.079, 19.58], [0.452, 7.107, 23.121], [4.013, 4.636, 18.069], [2.272, 5.774, 18.123], [9.203, 0.7, 23.546], [9.275, 1.679, 19.2], [7.456, 5.632, 21.738], [2.201, 4.519, 22.028], [3.956, 3.108, 21.542], [5.711, 7.077, 19.312], [10.208, 5.524, 13.878], [4.611, 0.362, 10.891], [9.734, 9.576, 12.504], [3.998, 2.149, 17.514], [6.603, 0.97, 14.145], [3.44, 0.947, 13.759], [7.836, 8.904, 15.779], [0.585, 4.201, 15.544], [3.311, 2.99, 13.184], [0.027, 2.22, 15.289], [9.169, 9.59, 19.935], [8.453, 10.476, 14.441], [5.722, 6.18, 17.449], [3.307, 10.208, 12.163], [5.636, 2.081, 15.577], [0.306, 0.05, 14.292], [4.458, 8.631, 15.665], [2.196, 4.18, 19.839]]}, "structure_after_r2SCAN": {"cell_angstrom": [10.5, 10.5, 29.0], "elements": "O O O O O Si Si O Si Si Si Si O O O O O O Si O O O Si O Si Si O Si Si O O O O O O Si O O O O Si O O O O Si Si Si O O O Si Si Si O O O O O O O Si O O O Si O O Si Si O O Hf Hf O Hf Hf O Hf O O O O O Hf O O O O Hf O O Hf Hf Hf Hf Hf O Hf O O Hf Hf O O O O O O O O Hf O O Hf O Hf O O O O O Hf O O Hf O O O O O Hf O O O O Hf O Hf O O O Hf O O O O Sc O Sc O Sc Sc Mg O O O Sc Sc O O Mg O", "tags": "1110001010101101001111000100110001011100111010110101001111011100011100002121211222111211111221211111222121112222222222212111111221222111211212221111111111111111111", "positions_angstrom": [[7.228, 0.653, 9.921], [1.134, 7.969, 9.81], [0.662, 5.788, 11.279], [3.056, 2.138, 5.567], [9.836, 2.84, 7.86], [6.588, 8.017, 8.817], [9.579, 1.295, 14.127], [6.633, 6.939, 7.613], [2.697, 8.201, 9.571], [5.746, 5.693, 7.125], [5.609, 5.71, 14.048], [9.728, 3.36, 6.306], [9.514, 9.954, 10.632], [7.503, 2.268, 17.27], [7.892, 8.933, 8.662], [5.504, 6.874, 15.225], [4.562, 0.267, 6.734], [6.863, 2.815, 7.8], [7.992, 7.347, 11.189], [0.364, 7.929, 12.829], [1.482, 0.079, 11.775], [6.619, 7.316, 10.285], [1.737, 2.535, 6.401], [1.404, 1.349, 7.477], [3.181, 6.99, 6.98], [0.204, 6.643, 9.98], [0.522, 5.616, 8.809], [4.098, 9.515, 7.601], [0.843, 6.441, 12.727], [7.985, 8.593, 12.184], [2.936, 9.624, 8.753], [5.341, 8.984, 8.49], [10.031, 4.957, 6.431], [9.857, 1.488, 12.479], [1.696, 6.51, 6.579], [0.781, 1.549, 11.552], [3.404, 8.077, 11.114], [3.732, 8.634, 13.589], [3.284, 7.019, 8.615], [5.412, 4.876, 8.486], [8.651, 6.055, 13.729], [0.518, 1.835, 9.98], [4.621, 4.377, 13.97], [1.871, 3.975, 7.169], [5.087, 6.516, 12.701], [6.883, 3.196, 6.205], [9.264, 0.265, 18.434], [1.775, 0.306, 17.937], [3.531, 8.483, 6.478], [7.99, 10.123, 17.636], [0.426, 2.668, 5.445], [3.675, 7.331, 12.617], [5.512, 3.273, 8.6], [0.095, 1.511, 8.432], [9.19, 7.122, 10.095], [8.302, 6.066, 12.162], [1.748, 2.59, 12.317], [8.217, 2.323, 14.383], [6.562, 4.777, 6.076], [6.32, 1.605, 12.289], [7.235, 5.159, 14.121], [8.493, 10.222, 9.449], [9.449, 0.382, 8.335], [4.343, 6.039, 6.4], [8.344, 2.953, 5.598], [5.986, 1.276, 10.745], [5.561, 2.74, 10.111], [2.455, 6.318, 13.036], [0.892, 5.282, 7.271], [4.426, 1.811, 6.358], [4.299, 2.592, 7.781], [5.72, 2.302, 5.51], [7.573, 1.985, 22.873], [0.548, 8.227, 19.137], [2.32, 0.842, 23.292], [0.539, 3.242, 19.192], [4.072, 1.992, 22.872], [2.42, 5.207, 15.94], [9.29, 5.797, 17.784], [2.317, 6.095, 23.3], [0.57, 3.245, 21.294], [9.32, 8.535, 23.242], [9.225, 4.771, 15.924], [0.197, 10.202, 17.797], [4.204, 8.515, 18.978], [5.825, 0.841, 23.296], [2.491, 2.973, 14.888], [8.614, 7.353, 14.648], [2.276, 9.78, 19.148], [7.469, 3.216, 19.103], [5.912, 9.627, 19.702], [0.568, 5.77, 21.485], [4.068, 7.245, 22.87], [7.554, 3.616, 15.759], [9.321, 9.903, 21.763], [1.926, 1.047, 14.654], [7.458, 8.39, 19.112], [5.83, 4.341, 19.723], [5.724, 0.986, 17.162], [2.324, 0.222, 16.447], [9.318, 6.093, 23.303], [0.569, 1.988, 22.873], [5.822, 9.906, 21.767], [7.712, 7.428, 17.252], [5.82, 6.097, 23.299], [0.545, 7.062, 17.508], [5.838, 1.893, 19.109], [2.296, 7.266, 19.426], [7.573, 0.52, 21.475], [5.82, 3.284, 23.247], [9.321, 3.28, 23.255], [2.319, 9.909, 21.764], [2.317, 8.536, 23.236], [0.569, 8.496, 21.283], [7.571, 7.242, 22.872], [0.569, 0.523, 21.477], [9.32, 4.652, 21.78], [7.58, 3.243, 21.294], [5.816, 8.538, 23.242], [5.847, 4.578, 16.111], [4.071, 8.497, 21.284], [1.736, 1.766, 18.605], [4.241, 3.248, 19.165], [3.832, 7.335, 17.302], [4.618, 9.808, 17.504], [4.017, 3.768, 15.925], [6.138, 9.894, 15.446], [7.575, 8.492, 21.286], [4.069, 5.77, 21.487], [0.568, 4.469, 17.619], [4.074, 0.523, 21.48], [5.82, 4.658, 21.777], [2.322, 3.283, 23.247], [7.521, 4.825, 17.864], [9.334, 4.397, 19.581], [9.263, 7.204, 19.35], [0.568, 7.244, 22.869], [4.098, 4.78, 17.845], [2.366, 5.913, 17.834], [9.319, 0.837, 23.293], [9.389, 1.793, 18.954], [7.572, 5.769, 21.486], [2.317, 4.656, 21.776], [4.072, 3.245, 21.29], [5.811, 7.211, 19.061], [10.335, 5.506, 13.76], [4.676, 0.341, 10.785], [9.77, 9.54, 12.476], [4.083, 2.257, 17.368], [6.602, 0.944, 14.035], [3.626, 0.931, 13.598], [7.876, 8.898, 15.568], [0.697, 4.215, 15.339], [3.52, 2.942, 12.981], [0.106, 2.262, 15.089], [9.284, 9.722, 19.698], [8.466, 10.457, 14.284], [5.828, 6.224, 17.24], [3.398, 10.156, 12.038], [5.686, 2.11, 15.429], [0.298, 0.029, 14.245], [4.505, 8.635, 15.523], [2.292, 4.319, 19.609]]}, "run_times": ["melt and quench of 2 cells with the learned potential PET-MAD, 64 runs (163 atoms): 2,967 to 6,470 s each on 4 vCPUs (AMD EPYC, Intel Xeon).", "r²SCAN relaxation, 128 runs (163 atoms): 99 to 826 s each on 16 vCPUs (AMD EPYC, Intel Xeon).", "HSE06 single point, 4 runs (163 atoms): 669 to 952 s each on 16 vCPUs (Intel Xeon)."]}